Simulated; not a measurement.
{"formula": "ScAl2", "space_group": "P6_3/mmc", "property": "orbital make-up of the electronic states", "method": {"name": "r²SCAN, with Löwdin's projections of the states", "program": "our DFT code", "known_error": "In our tests on 61 crystals, our DFT code and VASP agreed within 0.05 eV on a centre and 1 point on a share nine times in ten, but another choice of orbitals often changes a share by 10 to 60% of itself, and typically moves a centre by 0.1 eV, or by 0.3 for an early metal's d and 0.7 for a metal's p."}, "notes": ["Our DFT code projects the states on free atoms' orbitals, made orthogonal by Löwdin's method, and our own script averages over energy, so counts and shares are approximate.", "A shell's centre is the mean energy of the middle 80% of its filled states, over all its element's atoms, and its marks are the means around their 10% and 90% points. Its count includes its share of the bonds, so a formally empty shell has one too.", "Energies are from the Fermi level, and states are counted down to −17 eV. A shell may have gaps between its marks, so its centre is a mean and needn't be a level. Weight in a distant band can pull a mark far out, and the centre too.", "Densities of states are of both spins, and are converged to about 5%, except beside narrow peaks and in dips. Those at the Fermi level are averaged over about 0.1 eV, so beside a steep edge they take in its tail.", "The rest of the states lies in shells that aren't named, such as most elements' outer s, or in no orbital, as between the atoms. Most metals' empty p shells aren't projected on, so their neighbours' counts and shares take in part of that weight.", "The d shell of Sc is wide enough to take in part of the neighbours' states, so its weight in the filled states and at the Fermi level can be too high."], "values": {"filled_shells": {"Sc 3d": {"electrons_per_atom": 1.9, "centre_eV": -1.43, "lower_mark_eV": -4.6, "upper_mark_eV": -0.2}, "Al 3p": {"electrons_per_atom": 2.4, "centre_eV": -3.43, "lower_mark_eV": -7.5, "upper_mark_eV": -0.8}}, "states_at_the_fermi_level_per_eV_per_atom": 0.56, "mean_states_per_eV_per_atom_in_ranges_from_the_fermi_level": {"−1.5 to 0 eV": 0.54, "−0.3 to 0 eV": 0.64, "0 to 0.3 eV": 0.44, "0 to 1.5 eV": 0.54}, "shares_at_the_fermi_level_percent": {"Sc 3d": 61, "Al 3p": 28, "the rest": 11}, "states_at_the_fermi_level_per_eV_per_atom_of_its_element": {"Sc 3d": 1.03, "Al 3p": 0.23}}, "structure": {"cell": {"a": 5.33, "c": 8.764}, "sites": [["Sc", "4f", "1/3", "2/3", 0.0673], ["Al", "2a", 0, 0, 0], ["Al", "6h", 0.8293, 0.6586, 0.25]], "relaxed_in": "r²SCAN", "starting_structure": "a calculated one from the Open Quantum Materials Database"}, "ground_state": {"method": "r²SCAN", "program": "our DFT code", "energy_above_hull_meV_per_atom": 6, "magnetic_order": "none"}, "notes_on_the_results": {"notes": ["Within 1.5 eV of the Fermi level the density of states, per eV and atom and averaged over about 0.1 eV, is highest (0.83) at +1.20 eV. Within 1.5 eV of the Fermi level it is lowest (0.31) at +0.75 eV.", "The remaining notes are on the crystal's structure and ground state.", "The crystal lies 6 meV per atom above another structure of this formula, one from the Materials Project in space group Fd-3m."]}, "run_times": {"this_property": ["Our DFT code, r²SCAN single point with density of states (12 atoms, 256 k-points, 1,568-point k-mesh for the density of states): 8 s on 16 vCPUs (AMD EPYC)."]}}